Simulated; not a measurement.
{"formula": "Cu2ZnGeS4", "space_group": "I-42m", "property": "surface energy and band edges", "of": {"face": "(1 0 1)", "terminations": ["half a plane of Zn, with S at 0.62 Å beneath it as cut", "half a plane of Zn, with S at 0.62 Å beneath it as cut"]}, "method": {"name": "r²SCAN on a slab, with HSE06 for the band edges that are marked so", "program": "dft", "known_error": "In our tests on ten faces, ionisation energies were on average 0.4 eV off in HSE06 and 0.8 in r²SCAN, and up to 1.1 and 1.7 too low (MgO), and seven faces' affinities 0.3 and 0.4 eV off on average, and up to 0.9 and 1.2; the surface energy is untested."}, "notes": ["The cut leaves half of one plane on each side, and a face that ends in a whole plane can have very different values.", "The cut breaks 6.4 Cu–S (2.28 Å) and 6.4 Zn–S (2.35 Å) bonds per nm², for the two new faces together.", "The slab's two sides end in the same planes, but their atoms may lie differently, so its energy and stress are their means, and any pair of numbers has one for each.", "The slab is bare and stoichiometric. A learned potential (PET-OMat) chose its cut and starting positions, from which r²SCAN relaxed it, with its middle held. A reconstruction may have been missed.", "The remaining notes are on the crystal's structure and ground state.", "r²SCAN puts Cu's and Ag's filled d levels too high, so such a compound's gap is typically 0.6 to 1.1 eV too narrow, and can close."], "caution": "Some of these results are doubtful; see the notes after them.", "structure": {"cell": {"a": 5.28, "c": 10.626}, "sites": [["Cu", "4d", 0, 0.5, 0.25], ["Zn", "2a", 0, 0, 0], ["Ge", "2b", 0, 0, 0.5], ["S", "8i", 0.2422, 0.2422, 0.373]], "relaxed_in": "r²SCAN", "starting_structure": "a calculated one from the Materials Project", "slab": {"atoms": 80, "thickness_A": 23.6, "surface_cell": {"a": 6.49, "b": 9.9, "gamma": 102.8}}}, "values": {"mean_surface_energy_J_per_m2": 0.65, "ionisation_energy_eV": [5.02, 4.98], "electron_affinity_eV": [4.25, 4.2], "ionisation_energy_hse06_eV": [5.63, 5.57], "electron_affinity_hse06_eV": [3.98, 3.92], "mean_tensile_surface_stress_averaged_over_directions_N_per_m": -0.3, "outer_atoms_move_out_from_slab_middle_A": [{"Zn": -1.15}, {"Zn": -1.05}]}, "ground_state": {"method": "r²SCAN", "program": "dft", "energy_above_hull_meV_per_atom": 0, "magnetic_order": "none"}, "notes_on_the_results": {"notes": ["Relaxing moves Zn atoms by up to 1.3 Å, so the values are of a face that has rearranged, and may no longer end as it was cut.", "Another cut of this face gives 0.72 J/m²."]}, "run_times": {"this_property": ["The learned potential PET-OMat, screening and relaxations of candidate slabs, 4 runs (at most 128 atoms): from 41 s (1 face) to 3.8 min (13 faces) on 16 vCPUs (AMD EPYC), summing to 6.0 min.", "r²SCAN relaxation in a fixed cell, 8 runs (cell with vacuum): from 45 s (24 atoms, 25 k-points, 4 steps) to 18 min (80 atoms, 12 k-points, 4 steps) on 16 vCPUs (AMD EPYC), summing to 45 min.", "r²SCAN single point, 9 runs: from 11 s (8 atoms, 252 k-points) to 1.7 min (8 atoms, 1,584 k-points) on 4 vCPUs (AMD EPYC), summing to 5.3 min.", "r²SCAN single point, 16 runs: from 16 s (16 atoms, 120 k-points) to 7.0 min (80 atoms, 15 k-points, cell with vacuum) on 16 vCPUs, summing to 34 min.", "r²SCAN single point (80 atoms, 54 k-points, cell with vacuum): 6.7 min on 32 vCPUs (AMD EPYC).", "r²SCAN single point with band energies, 4 runs (cell with vacuum): from 75 s (32 atoms, 36 k-points, bands at 28 k-points) to 15 min (80 atoms, 18 k-points, bands at 18 k-points) on 16 vCPUs, summing to 32 min.", "r²SCAN single point with band energies, 2 runs (8 atoms, bands at 1 k-point): 4 s (5×5×5 k-mesh) and 4 s (147 k-points) on 4 vCPUs (AMD EPYC).", "HSE06 single point with band energies (8 atoms, 5×5×5 k-mesh, bands at 1 k-point): 34 s on 16 vCPUs (AMD EPYC).", "HSE06 single point, 3 runs (cell with vacuum): from 3.8 min (24 atoms, 9 k-points) to 20 min (48 atoms, 6 k-points) on 16 vCPUs (AMD EPYC), summing to 29 min.", "HSE06 single point, unfinished (48 atoms, 8 k-points, cell with vacuum): 5.0 h on 16 vCPUs (AMD EPYC).", "Together these used 123 vCPU-hours.", "These runs were for 6 cuts of its faces together."]}}